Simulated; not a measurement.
{"formula": "Hf5Al3C", "space_group": "P6_3/mcm", "property": "relaxed structure and formation energy", "method": {"name": "r²SCAN", "program": "dft", "known_error": "On alloys and other crystals with few anions or none in our tests, it missed measured formation enthalpies by 0.05 eV per atom and volumes by 1.5% on average. Its competing phases and elements may have used any of our builds. Put on one zero, their energies agreed within 0.13 meV per atom in nine of ten, but about one magnetic run in fifty ended in another state."}, "notes": ["A learned potential took the relaxation's first steps, and DFT finished it. No distortion of lower symmetry was looked for, except any that an order of spins or orbitals brings, so the crystal may be unstable against one.", "The values with spin–orbit coupling rest on a further run, with no atom moved. All the others leave it out.", "The hull is built from a list of measured and predicted phases of these elements, in the same method. Most of those were relaxed by a learned potential and then loosely by DFT, which in a few left the potential's cell as it was.", "In our tests the cohesive energies of 22 transition metals missed by 0.4 eV per atom on average, and a compound carries its elements' errors in proportion.", "The states at the Fermi level are averaged over about 0.1 eV.", "A label such as Hf1 counts that element's sites, in the structure's order.", "The formation energy is relative to hcp Hf, fcc Al and graphite.", "Our list of phases has no other structure of this formula, so none was compared.", "The relaxed crystal is itself among the listed phases, one from the Materials Project."], "caution": "Some of these results are doubtful; see the notes after them.", "structure": {"cell": {"a": 8.124, "c": 5.673}, "sites": [["Hf", "4d", "1/3", "2/3", 0], ["Hf", "6g", 0.2239, 0, 0.25], ["Al", "6g", 0.5964, 0, 0.25], ["C", "2b", 0, 0, 0]], "relaxed_in": "r²SCAN", "before_relaxation": {"source": "a calculated one from the Materials Project", "space_group": "P6_3/mcm", "cell": {"a": 8.159, "c": 5.688}, "sites": [["Hf", "4d", "1/3", "2/3", 0], ["Hf", "6g", 0.2241, 0, 0.25], ["Al", "6g", 0.5974, 0, 0.25], ["C", "2b", 0, 0, 0]]}}, "values": {"formation_energy_eV_per_atom": -0.524, "energy_above_hull_meV_per_atom": 71, "cohesive_energy_eV_per_atom": 6.1, "band_gap_eV": 0.0, "states_at_fermi_level_per_eV_per_atom": 0.67, "unenhanced_sommerfeld_coefficient_mJ_per_K2_per_mol_of_atoms": 1.57, "density_g_per_cm3": 10.09, "volume_Å3_per_atom": 18.02, "magnetic_order": "none", "list_of_orders": [{"order": "parallel spins", "energy_meV_per_magnetic_atom": -1.3}, {"order": "no moments", "energy_meV_per_magnetic_atom": 0}], "formation_energy_with_spin_orbit_eV_per_atom": -0.526, "band_gap_with_spin_orbit_eV": 0.0, "states_at_fermi_level_with_spin_orbit_per_eV_per_atom": 0.67, "dimensions_of_bonding": 3, "is_polar": false, "nearest_neighbours_Å": {"Hf–C": 2.31, "Hf–Hf": 2.84, "Hf–Al": 2.85}, "neighbours": {"Hf1": "8 Hf (2 at 2.84 and 6 at 3.54 Å) and 6 Al at 2.85 Å", "Hf2": "2 C at 2.31 Å (76° apart), 5 Al (2 at 2.85, 1 at 3.03 and 2 at 3.19 Å) and 10 Hf (2 at 3.15, 4 at 3.37 and 4 at 3.54 Å)", "Al": "9 Hf (6 at 2.85, 1 at 3.03 and 2 at 3.19 Å) and 2 Al at 3.24 Å", "C": "6 Hf at 2.31 Å [CHf₆ octahedron, angles 86 to 94°]"}, "lowest_mixture_of_other_formulas": [{"formula": "Hf4Al3", "space_group": "P6/mmm", "share_of_atoms": 0.669, "formation_energy_eV_per_atom": -0.446, "structure_is_from": "the Materials Project"}, {"formula": "Hf6C5", "space_group": "C2/m", "share_of_atoms": 0.244, "formation_energy_eV_per_atom": -1.04, "structure_is_from": "Alexandria"}, {"formula": "Hf6Al7", "space_group": "R-3m", "share_of_atoms": 0.087, "formation_energy_eV_per_atom": -0.489, "structure_is_from": "Alexandria"}], "energy_above_that_mixture_meV_per_atom": 71}, "notes_on_the_results": {"notes": ["This is the lowest state found from eight collinear starts. The list's distances and energies, per magnetic atom, are from rougher runs with fewer k-points, on the structure relaxed from parallel spins. With the two compared states relaxed and with the full k-points, the lowest of them loses its moments. The atoms that count as magnetic here are 2/5 of the Hf."]}, "run_times": {"relaxation_and_ground_state": ["The learned potential PET-MAD, first guess at the structure, which DFT may not use (18 atoms): 12 s on 4 vCPUs (Intel Xeon).", "r²SCAN single point, 7 runs (18 atoms): from 11 s (150 k-points, light settings) to 91 s (150 k-points, spin-polarised, light settings) on 4 vCPUs, summing to 4.4 min.", "r²SCAN single point, 9 runs: from 10 s (18 atoms, 324 k-points) to 97 s (36 atoms, 75 k-points, spin-polarised, light settings) on 16 vCPUs, summing to 5.6 min.", "r²SCAN relaxation (18 atoms, 175 k-points, 5 steps): 86 s on 4 vCPUs (Intel Xeon Platinum 8488C).", "r²SCAN single point with band energies (18 atoms, 175 k-points, bands at 78 k-points): 36 s on 4 vCPUs (Intel Xeon 6975P-C).", "r²SCAN single point with density of states (18 atoms, 80 k-points, 640-point k-mesh for the density of states): 8 s on 16 vCPUs (AMD EPYC).", "r²SCAN+SOC single point with density of states (18 atoms, 80 k-points, 640-point k-mesh for the density of states): 33 s on 16 vCPUs (AMD EPYC).", "Together these used 2.1 vCPU-hours."]}}